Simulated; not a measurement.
{"material": "amorphous Hf₇₄Zr₁₈La₈ oxynitride with 37% N", "family": "amorphous high-κ oxides", "design": {"base": "Hf", "second": "La", "second_percent": 8, "third": "Zr", "third_percent": 18, "fourth": null, "fourth_percent": 0, "nitrogen": 37}, "nominal_atomic_percent": {"Hf": 27.88, "La": 3.01, "N": 23.06, "O": 39.26, "Zr": 6.78}, "method": "One cell of this glass, which learned potentials quenched from the melt and DFT then relaxed. One cell's values scatter about the glass's. Springs kept the hot anions from pairing. So fast a quench leaves more disorder than a real glass has, and the composition may really crystallise or unmix. VASP then calculated the cells in r²SCAN+rVV10 at one k-point, without spin. A cell counts as relaxed if no force is over 0.15 eV/Å. A learned potential proposes how the ions follow a strain or a field, and directions in which it slides are pinned. That can leave one cell's modulus a fifth too high. The moduli are Voigt's averages, an upper bound. Neighbours are counted within 1.32 times the cation's usual distance to its three nearest anions, and their means are over the cations. The mean bond length averages each kind of bond's median. The formation energy is from the elements' crystals and molecules, whose runs had their own cutoff and k-meshes, with no correction. The electrons' responses are plain r²SCAN's. The spectrum is of independent electrons on a finer mesh, with the empty bands raised by HSE06's shift. Tauc's line is fitted where α is 30,000 to 200,000 per cm, and no gap is given where it ends well below the cells' lowest transitions. The index is at 633 nm, from ε∞ in a finite field, with that spectrum's dispersion.", "check_against_measurements": {"summary": "Against measurements on dense films and bulk glasses of oxides and oxynitrides, this method's mean error, and its root-mean-square error in a change, were: density 1% low and 5% (45 cases); Young's modulus 18% low and 21% (29 cases); index 1% high and 3% (34 cases); dielectric constant κ 3% low and 37% (76 cases); Tauc gap 13% low and 23% (31 cases, and 1 with no value). Over amorphous materials of all sorts, they were 1% high and 2% for 50 bond lengths, and 1% high and 13% for 53 coordination numbers. No formation energy or thermal conductivity was compared.", "properties": {"density": {"bar": "met", "least_change_taken_as_resolved": "12%"}, "Young's modulus": {"bar": "missed, with an error in a change of 21% (23% among films), against a bar of 11% and 64% for predicting no change", "least_change_taken_as_resolved": "26%"}, "refractive index": {"bar": "missed, with an error in a change of 4.1% among films, against a bar of 3.5% and 19% for predicting no change", "least_change_taken_as_resolved": "7%"}, "dielectric constant κ": {"bar": "missed, with an error in a change of 37% (45% among films), against a bar of 15% and 90% for predicting no change", "least_change_taken_as_resolved": "57%"}, "Tauc gap": {"bar": "missed, with an error in a change of 23%, against a bar of 9% and 39% for predicting no change", "least_change_taken_as_resolved": "26%"}, "mean bond length": {"bar": "missed, with an error in a change of 2.7% among films, against a bar of 2% and 22% for predicting no change", "least_change_taken_as_resolved": "4%"}, "mean coordination number": {"bar": "missed, with an error in a change of 13% (15% among films), against a bar of 10% and 69% for predicting no change", "least_change_taken_as_resolved": "17%"}}}, "atoms_in_the_cell": {"Hf": 27, "La": 3, "N": 23, "O": 38, "Zr": 7}, "density_g_per_cm3": 8.549, "youngs_modulus_gpa": 119.633, "mean_coordination": 5.946, "mean_bond_length_angstrom": 2.16, "formation_energy_ev_per_atom": -2.871, "static_dielectric_constant": 25.129, "refractive_index": 2.39, "tauc_gap_ev": 3.312, "bulk_modulus_gpa": 104.415, "shear_modulus_gpa": 45.695, "electronic_dielectric_constant": 5.373, "hse06_gap_between_levels_at_gamma_ev": 3.449, "failures": [], "structure_from_the_learned_potential": {"cubic_cell_side_angstrom": 11.022, "positions_angstrom": {"Hf": [[3.555, 7.257, 9.034], [7.604, 9.918, 2.056], [2.209, 8.482, 3.544], [9.799, 5.067, 6.775], [10.397, 7.929, 5.15], [0.24, 0.005, 2.559], [1.982, 5.725, 5.772], [0.458, 8.299, 8.387], [6.415, 1.862, 9.099], [4.495, 4.972, 7.259], [9.003, 9.246, 10.182], [7.568, 9.916, 7.236], [4.475, 7.949, 5.904], [5.073, 10.944, 4.857], [7.463, 7.638, 4.682], [1.951, 8.762, 0.226], [8.588, 6.877, 1.685], [3.659, 10.639, 8.5], [5.988, 9.413, 10.522], [7.056, 2.933, 6.301], [5.219, 5.495, 4.097], [3.173, 2.97, 3.693], [0.98, 0.208, 9.726], [10.577, 5.932, 10.248], [9.483, 1.293, 7.717], [0.72, 5.892, 2.239], [1.568, 10.906, 5.966]], "La": [[4.398, 3.872, 0.363], [8.938, 1.759, 0.574], [7.244, 5.595, 9.388]], "N": [[1.605, 7.233, 9.715], [1.559, 9.986, 7.894], [10.688, 4.691, 8.649], [2.73, 10.661, 10.583], [10.846, 0.897, 6.238], [7.574, 8.178, 0.479], [5.334, 0.184, 9.64], [8.947, 6.257, 5.236], [1.794, 4.237, 2.909], [7.887, 10.733, 0.08], [0.691, 9.659, 4.419], [3.937, 0.214, 6.576], [0.305, 7.065, 6.697], [0.101, 9.51, 10.403], [9.118, 3.231, 5.649], [7.423, 0.986, 7.132], [0.087, 1.936, 3.008], [8.517, 8.379, 3.182], [2.606, 4.165, 7.484], [3.249, 6.73, 7.067], [3.826, 4.308, 5.24], [5.428, 3.09, 7.661], [2.171, 1.851, 5.15]], "O": [[5.543, 1.786, 1.162], [7.991, 2.903, 2.54], [0.418, 4.421, 5.683], [9.676, 7.477, 9.157], [0.331, 4.639, 0.611], [7.206, 8.843, 8.884], [7.198, 5.911, 3.025], [0.786, 6.925, 4.016], [4.168, 0.821, 3.268], [6.18, 9.309, 5.783], [6.632, 4.055, 4.644], [3.262, 6.833, 4.483], [4.864, 3.946, 2.707], [3.577, 9.443, 4.706], [8.738, 8.874, 6.007], [5.474, 1.941, 5.101], [6.322, 3.54, 10.283], [10.544, 7.217, 1.021], [2.51, 1.539, 8.384], [5.538, 7.553, 4.015], [2.109, 9.973, 2.046], [9.844, 5.34, 2.699], [8.744, 5.483, 0.009], [4.145, 8.332, 10.659], [9.344, 10.374, 8.347], [2.287, 3.447, 10.538], [2.166, 7.359, 1.779], [8.382, 2.077, 9.367], [5.755, 6.266, 6.108], [4.463, 8.798, 7.986], [5.493, 9.977, 1.427], [2.979, 2.163, 1.617], [10.947, 1.824, 9.054], [9.381, 10.88, 2.231], [4.776, 5.683, 9.267], [7.855, 4.567, 7.493], [6.775, 0.199, 3.512], [0.38, 1.04, 0.604]], "Zr": [[0.1, 2.49, 4.979], [3.589, 2.288, 6.685], [1.331, 3.402, 8.815], [8.545, 4.504, 3.924], [6.222, 2.169, 3.04], [1.138, 2.912, 1.352], [4.026, 0.349, 1.188]]}}, "structure_relaxed_by_dft": {"cubic_cell_side_angstrom": 10.974, "positions_angstrom": {"Hf": [[3.486, 7.218, 8.99], [7.558, 9.868, 2.054], [2.214, 8.434, 3.513], [9.771, 5.076, 6.776], [10.333, 7.889, 5.079], [0.209, 10.951, 2.555], [1.996, 5.656, 5.713], [0.401, 8.225, 8.313], [6.375, 1.832, 9.1], [4.502, 4.95, 7.227], [8.937, 9.211, 10.105], [7.547, 9.887, 7.203], [4.45, 7.94, 5.881], [5.068, 10.901, 4.819], [7.421, 7.625, 4.681], [1.873, 8.705, 0.245], [8.576, 6.831, 1.701], [3.625, 10.567, 8.505], [5.937, 9.326, 10.495], [6.998, 2.947, 6.299], [5.185, 5.509, 4.054], [3.206, 2.919, 3.668], [0.927, 0.201, 9.645], [10.566, 5.907, 10.223], [9.421, 1.368, 7.622], [0.755, 5.845, 2.243], [1.603, 10.805, 5.926]], "La": [[4.421, 3.908, 0.332], [8.897, 1.801, 0.566], [7.262, 5.641, 9.371]], "N": [[1.526, 7.155, 9.669], [1.568, 9.879, 7.85], [10.64, 4.657, 8.635], [2.639, 10.622, 10.556], [10.849, 0.87, 6.219], [7.528, 8.124, 0.474], [5.215, 0.212, 9.767], [8.887, 6.213, 5.214], [1.811, 4.193, 2.907], [7.815, 10.69, 0.065], [0.671, 9.597, 4.38], [3.967, 0.191, 6.592], [0.252, 6.991, 6.649], [0.06, 9.45, 10.321], [9.076, 3.151, 5.723], [7.326, 0.985, 7.134], [0.121, 1.9, 3.002], [8.535, 8.348, 3.186], [2.601, 4.144, 7.417], [3.22, 6.711, 7.025], [3.83, 4.301, 5.205], [5.378, 3.083, 7.67], [2.202, 1.812, 5.126]], "O": [[5.614, 1.821, 1.135], [8.0, 2.887, 2.542], [0.396, 4.399, 5.645], [9.562, 7.392, 9.108], [0.33, 4.588, 0.619], [7.142, 8.82, 8.835], [7.181, 5.889, 3.02], [0.818, 6.88, 4.013], [4.212, 0.853, 3.21], [6.155, 9.272, 5.761], [6.61, 4.021, 4.612], [3.286, 6.793, 4.443], [4.869, 3.953, 2.678], [3.51, 9.445, 4.72], [8.713, 8.824, 5.99], [5.429, 1.939, 5.097], [6.333, 3.553, 10.217], [10.551, 7.203, 1.029], [2.476, 1.492, 8.362], [5.51, 7.58, 3.949], [2.043, 9.896, 2.033], [9.825, 5.338, 2.719], [8.72, 5.453, 0.06], [4.03, 8.351, 10.605], [9.304, 10.359, 8.283], [2.318, 3.474, 10.47], [2.195, 7.286, 1.768], [8.34, 2.083, 9.309], [5.729, 6.267, 6.042], [4.464, 8.749, 7.976], [5.462, 9.908, 1.445], [3.016, 2.154, 1.56], [10.867, 1.832, 8.984], [9.301, 10.873, 2.209], [4.762, 5.695, 9.238], [7.781, 4.62, 7.448], [6.779, 0.201, 3.526], [0.335, 1.06, 0.581]], "Zr": [[0.137, 2.459, 4.967], [3.588, 2.241, 6.679], [1.334, 3.38, 8.762], [8.526, 4.475, 3.934], [6.213, 2.18, 3.033], [1.168, 2.875, 1.337], [4.063, 0.381, 1.068]]}}, "run_times": ["melt and quench on the learned potential PET-MAD-S 1.6 (with VASP's single points, to correct its pressure), 6 runs (98 to 101 atoms): 7,069 to 14,544 s each on 4 vCPUs (AMD EPYC).", "r²SCAN+rVV10 relaxation in VASP, 6 runs (98 to 101 atoms): 674 to 3,944 s each on 16 vCPUs (AMD EPYC).", "r²SCAN response to a field in VASP, 4 runs (98 to 101 atoms): 1,855 to 3,583 s each on 16 vCPUs (AMD EPYC, Intel Xeon).", "r²SCAN+rVV10 force constants in VASP, 4 runs (98 to 101 atoms): 828 to 904 s each on 16 vCPUs (AMD EPYC).", "r²SCAN+rVV10 elastic constants in VASP, 6 runs (98 to 101 atoms): 1,246 to 3,095 s each on 16 vCPUs (AMD EPYC, Intel Xeon).", "HSE06 levels in VASP, 4 runs (98 to 101 atoms): 261 to 529 s each on 16 vCPUs (AMD EPYC, Intel Xeon).", "r²SCAN optical spectrum in VASP, 4 runs (98 to 101 atoms): 681 to 1,295 s each on 16 vCPUs (AMD EPYC, Intel Xeon)."]}